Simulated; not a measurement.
{"formula": "TiRuIrGa", "space_group": "F-43m", "property": "phonon spectrum", "method": {"name": "harmonic phonons by finite displacements in r²SCAN", "program": "The DFT code for the forces and phonopy 4.13 for the interpolation, with our own scripts for the force constants and sums", "known_error": "In our tests on crystals that r²SCAN makes metals without moments, the entropy at 298 K was typically 2% from the measured one and at worst 13% too low (13 crystals), the highest optical frequency at Γ, without any longitudinal shift, typically 4% and at worst 14% (14), and the zone's boundary wasn't tested."}, "notes": ["The force constants are from frozen waves at 6 distinct wavevectors, on a superlattice that is at least 12 Å across.", "The electrons are smeared by 0.15 eV, which weakens any anomaly that comes from the Fermi surface.", "The sums over the modes are given whether or not the crystal survives to each temperature, and leave out anharmonicity, thermal expansion and the electrons' part.", "The k-points can move a metal's low modes far: in our tests a denser mesh raised one by half in one metal, and made a large imaginary one real in another.", "An instability that the Fermi surface causes between the calculated wavevectors could be missed, as could a weak one to a uniform strain.", "The Debye temperature is that of a Debye spectrum with the same mean frequency, and can lie far from the usual one, which rests on the sound waves.", "The dispersion's lines are in the reciprocal axes of the conventional cell, and run from Γ up to the wave that doubles the primitive cell. A point with * is interpolated, which is least sure for the lowest branches, and can make a real mode imaginary.", "The values leave out spin–orbit coupling.", "The remaining notes are on the crystal's structure and ground state.", "The ground state's two gaps alone don't show whether spin–orbit coupling has inverted the bands.", "In an intermetallic compound, boride, carbide or silicide of a transition metal, the gap in r²SCAN can be too wide as well as too narrow."], "caution": "Some of these results are doubtful; see the notes after them.", "structure": {"cell": {"a": 6.073}, "sites": [["Ti", "4a", 0, 0, 0], ["Ru", "4c", 0.25, 0.25, 0.25], ["Ir", "4d", 0.75, 0.75, 0.75], ["Ga", "4b", 0.5, 0.5, 0.5]], "relaxed_in": "r²SCAN", "starting_structure": "a calculated one from the Open Quantum Materials Database"}, "values": {"has_imaginary_modes": false, "highest_frequency_cm-1": 351, "optical_frequencies_at_gamma_cm-1": [196, 196, 196, 224, 224, 224, 254, 254, 254], "frequencies_at_zone_boundary_cm-1": {"L": [117, 117, 150, 152, 152, 200, 222, 223, 223, 256, 256, 307], "X": [118, 118, 144, 150, 150, 175, 207, 207, 216, 273, 273, 345]}, "dispersion_cm-1": {"(ζ, 0, 0)": {"ζ = 0": [0, 0, 0, 196, 196, 196, 224, 224, 224, 254, 254, 254], "ζ = 1/4*": [46, 46, 78, 186, 186, 198, 221, 224, 224, 257, 257, 284], "ζ = 1/2": [86, 86, 132, 165, 165, 190, 210, 220, 220, 264, 264, 336], "ζ = 3/4*": [113, 113, 148, 150, 150, 181, 206, 212, 212, 270, 270, 351], "ζ = 1": [118, 118, 144, 150, 150, 175, 207, 207, 216, 273, 273, 345]}, "(ζ, ζ, 0)": {"ζ = 0": [0, 0, 0, 196, 196, 196, 224, 224, 224, 254, 254, 254], "ζ = 1/4*": [62, 63, 104, 178, 183, 194, 221, 221, 229, 259, 262, 291], "ζ = 1/2": [95, 108, 143, 155, 176, 188, 211, 214, 228, 257, 279, 307], "ζ = 3/4*": [117, 125, 139, 158, 160, 184, 190, 209, 233, 263, 286, 321], "ζ = 1": [118, 118, 144, 150, 150, 175, 207, 207, 216, 273, 273, 345]}, "(ζ, ζ, ζ)": {"ζ = 0": [0, 0, 0, 196, 196, 196, 224, 224, 224, 254, 254, 254], "ζ = 1/8*": [41, 41, 67, 189, 193, 193, 223, 223, 226, 257, 257, 269], "ζ = 1/4*": [74, 74, 119, 180, 182, 182, 224, 224, 227, 261, 261, 296], "ζ = 3/8*": [101, 101, 144, 164, 164, 191, 223, 223, 223, 258, 258, 307], "ζ = 1/2": [117, 117, 150, 152, 152, 200, 222, 223, 223, 256, 256, 307]}}, "density_of_states": {"bin_width_cm-1": 20, "percent_of_modes": [0, 0, 1, 1, 3, 10, 5, 13, 7, 11, 12, 10, 4, 10, 3, 5, 2, 1]}, "mean_frequency_cm-1": 197, "mean_frequency_by_element_cm-1": {"Ti": 263, "Ru": 191, "Ir": 139, "Ga": 193}, "debye_temperature_of_the_mean_frequency_K": 377, "widest_gap_cm-1": 14, "branch_groups": [{"branches": 9, "range_cm-1": [0, 240], "kinetic_energy_percent": {"Ir": 32, "Ga": 31, "Ru": 30}}, {"branches": 3, "range_cm-1": [254, 351], "kinetic_energy_percent": {"Ti": 80}}], "zero_point_energy_meV_per_atom": 36.6, "vibrational_free_energy_meV_per_atom": {"50 K": 36, "100 K": 34, "200 K": 19, "298 K": -6, "600 K": -125, "1000 K": -341}, "vibrational_entropy_J_per_K_mol_atoms": {"50 K": 1.6, "100 K": 7.7, "200 K": 20.0, "298 K": 28.8, "600 K": 45.5, "1000 K": 58.1}, "isochoric_heat_capacity_J_per_K_mol_atoms": {"50 K": 4.5, "100 K": 13.6, "200 K": 21.0, "298 K": 23.0, "600 K": 24.4, "1000 K": 24.8}, "isochoric_specific_heat_at_298_K_J_per_g_K": 0.224, "mean_on_site_force_constant_N_per_m": {"Ti": 203, "Ru": 230, "Ir": 239, "Ga": 162}, "rms_displacement_along_one_axis_at_298_K_Å": {"Ti": 0.057, "Ru": 0.053, "Ir": 0.052, "Ga": 0.062}, "rms_displacement_along_one_axis_at_0_K_Å": {"Ti": 0.038, "Ru": 0.031, "Ir": 0.026, "Ga": 0.037}}, "ground_state": {"method": "r²SCAN", "program": "dft", "energy_above_hull_meV_per_atom": 0, "magnetic_order": "none"}, "notes_on_the_results": {"notes": ["The zone's boundary is listed only where a wave doubles the cell. The softest mode there has 84% of its kinetic energy on Ir and 11% on Ga, and moves the atoms mostly across the wavevector. Ir moves furthest.", "It's calculated as a metal, without LO–TO splitting, so if the real crystal has a gap, the top of each band of modes may be too low."]}, "run_times": {"this_property": ["r²SCAN single point (4 atoms, 3,456 k-points): 12 s on 4 vCPUs (AMD EPYC).", "r²SCAN single point, 18 runs: from 24 s (4 atoms, 3,456 k-points) to 2.2 min (16 atoms, 864 k-points) on 16 vCPUs (AMD EPYC), summing to 21 min.", "phonopy, phonon spectrum and thermal properties from given force constants (4 atoms): 1 s on 4 vCPUs (Intel Xeon).", "phonopy, phonon density of states from given force constants (4 atoms): 2 s on 4 vCPUs (Intel Xeon).", "phonopy, phonon dispersion from given force constants (4 atoms): 1 s on 4 vCPUs (Intel Xeon).", "Together these used 5.7 vCPU-hours."]}}